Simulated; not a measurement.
{"series": "The Ti adatom on Al3Ti (D022)", "what_changes": "the face", "about": "These values are gathered from the members' own records, and the series may have further members that aren't given here. A pair of members is compared in the methods that have both. The methods disagree on it if two put it in opposite orders, each by more than any stated margin, and it's otherwise too close to tell if one is within that margin. Signs are counted likewise. A percentage is null where the mean size is within the margin. Agreement between methods doesn't show that they're right.", "quantities": [{"quantity": "its migration barrier in the easiest direction, in eV", "methods_and_checks": ["Plane-wave DFT, on the structures of each member's meta-GGA, which began from a learned potential's search. PBEsol and RPBE are single points. A migration barrier is the highest saddle of the lowest route found on which the defect advances without end, over the lowest form that has the same atoms, which needn't lie on that route. The faces are bare and relaxed, and are ideal cuts unless a note says otherwise. A plane's energy here is the mean of an ideal cut's two sides, so a single face of another plane can be lower. This method missed its lab check. The main method differed from 11 measured barriers of a metal's own adatom, on faces of Al, Cu, Ir, Rh and W, by 22% on average (9 too high), and gave no value for 1 more. Our limit for passing is 20%. Vacancies, formation energies and compounds' faces are unchecked."], "members": [{"member": "(001)", "note": "Its cell has 80 sites. In r²SCAN the Ti adatom on (001) rests at 0 K as Ti on Al's site and Al adatom, which is 0.77 eV lower, and its barrier counts from there. From the route's own lowest form its barrier is 0.81 eV in r²SCAN. The search found other magnetic states, lower by up to 0.38 eV in r²SCAN, 0.14 eV in PBEsol and 0.18 eV in RPBE. Their energies are used, but their structures weren't relaxed again. r²SCAN tends to overstate metals' magnetism.", "r²SCAN": 1.58, "PBEsol": 1.7, "RPBE": 1.6}, {"member": "(101)"}, {"member": "(103)"}, {"member": "(110)"}, {"member": "(112)"}]}, {"quantity": "its activation energy in the easiest direction, with its effective formation from the bulk at the exact composition, in eV", "methods_and_checks": ["Plane-wave DFT, on the structures of each member's meta-GGA, which began from a learned potential's search. PBEsol and RPBE are single points. A migration barrier is the highest saddle of the lowest route found on which the defect advances without end, over the lowest form that has the same atoms, which needn't lie on that route. The faces are bare and relaxed, and are ideal cuts unless a note says otherwise. A plane's energy here is the mean of an ideal cut's two sides, so a single face of another plane can be lower. This method missed its lab check. The main method differed from 11 measured barriers of a metal's own adatom, on faces of Al, Cu, Ir, Rh and W, by 22% on average (9 too high), and gave no value for 1 more. Our limit for passing is 20%. Vacancies, formation energies and compounds' faces are unchecked."], "members": [{"member": "(001)", "note": "Its cell has 80 sites. In r²SCAN the Ti adatom on (001) rests at 0 K as Ti on Al's site and Al adatom, which is 0.77 eV lower, and its barrier counts from there. From the route's own lowest form its barrier is 0.81 eV in r²SCAN. The search found other magnetic states, lower by up to 0.38 eV in r²SCAN, 0.14 eV in PBEsol and 0.18 eV in RPBE. Their energies are used, but their structures weren't relaxed again. r²SCAN tends to overstate metals' magnetism.", "r²SCAN": 3.35, "PBEsol": 3.55, "RPBE": 3.14}, {"member": "(101)"}, {"member": "(103)"}, {"member": "(110)"}, {"member": "(112)"}]}]}